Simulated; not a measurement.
{"formula": "ZrTi2Ni2Pd2As4", "space_group": "Pm", "property": "orbital make-up of the electronic states", "method": {"name": "r²SCAN, with Löwdin's projections of the states", "program": "our DFT code", "known_error": "In our tests on 61 crystals, our DFT code and VASP agreed within 0.05 eV on a centre and 1 point on a share nine times in ten, but another choice of orbitals often changes a share by 10 to 60% of itself, and typically moves a centre by 0.1 eV, or by 0.3 for an early metal's d and 0.7 for a metal's p."}, "notes": ["Our DFT code projects the states on free atoms' orbitals, made orthogonal by Löwdin's method, and our own script averages over energy, so counts and shares are approximate.", "A shell's centre is the mean energy of the middle 80% of its filled states, over all its element's atoms, and its marks are the means around their 10% and 90% points. Its count includes its share of the bonds, so a formally empty shell has one too.", "Energies are from the Fermi level, and states are counted down to −12 eV, or −17 for Zr 4d, Ti 3d, As 4s and As 4p. A shell may have gaps between its marks, so its centre is a mean and needn't be a level. Weight in a distant band can pull a mark far out, and the centre too.", "Densities of states are of both spins, and are converged to about 5%, except beside narrow peaks and in dips. Those at the Fermi level are averaged over about 0.1 eV, so beside a steep edge they take in its tail.", "The rest of the states lies in shells that aren't named, such as most elements' outer s, or in no orbital, as between the atoms. Most metals' empty p shells aren't projected on, so their neighbours' counts and shares take in part of that weight."], "structure": {"cell": {"a": 6.38, "b": 3.781, "c": 7.38, "beta": 90.66}, "sites": [["Zr", "1a", 0, 0, 0], ["Ti", "1b", 0.0759, 0.5, 0.3776], ["Ti", "1b", 0.5596, 0.5, 0.5013], ["Ni", "1a", 0.3762, 0, 0.2554], ["Ni", "1b", 0.1687, 0.5, 0.7456], ["Pd", "1a", 0.9082, 0, 0.6273], ["Pd", "1b", 0.6681, 0.5, 0.1231], ["As", "1a", 0.3007, 0, 0.5774], ["As", "1a", 0.7759, 0, 0.3183], ["As", "1b", 0.2856, 0.5, 0.0681], ["As", "1b", 0.7524, 0.5, 0.8002]], "relaxed_in": "r²SCAN", "starting_structure": "a calculated one from the Open Quantum Materials Database"}, "values": {"filled_shells": {"Zr 4d": {"electrons_per_atom": 3.1, "centre_eV": -3.06, "lower_mark_eV": -7.8, "upper_mark_eV": -0.8}, "Ti 3d": {"electrons_per_atom": 2.9, "centre_eV": -2.24, "lower_mark_eV": -6.1, "upper_mark_eV": -0.5}, "Ni 3d": {"electrons_per_atom": 8.9, "centre_eV": -2.02, "lower_mark_eV": -3.8, "upper_mark_eV": -0.9}, "Pd 4d": {"electrons_per_atom": 9.1, "centre_eV": -4.13, "lower_mark_eV": -5.9, "upper_mark_eV": -1.9}, "As 4s": {"electrons_per_atom": 1.6, "centre_eV": -12.16, "lower_mark_eV": -13.0, "upper_mark_eV": -7.8}, "As 4p": {"electrons_per_atom": 3.8, "centre_eV": -4.27, "lower_mark_eV": -6.4, "upper_mark_eV": -1.3}}, "states_at_the_fermi_level_per_eV_per_atom": 0.13, "mean_states_per_eV_per_atom_in_ranges_from_the_fermi_level": {"−1.5 to 0 eV": 0.68, "−0.3 to 0 eV": 0.16, "0 to 0.3 eV": 0.49, "0 to 1.5 eV": 0.72}, "shares_at_the_fermi_level_percent": {"Ti 3d": 39, "Ni 3d": 19, "As 4p": 16, "Zr 4d": 12, "Pd 4d": 8, "As 4s": 1, "the rest": 4}, "states_at_the_fermi_level_per_eV_per_atom_of_its_element": {"Zr 4d": 0.18, "Ti 3d": 0.29, "Ni 3d": 0.14, "Pd 4d": 0.06, "As 4s": 0.003, "As 4p": 0.06}}, "ground_state": {"method": "r²SCAN", "program": "our DFT code", "energy_above_hull_meV_per_atom": 50, "magnetic_order": "none"}, "notes_on_the_results": {"notes": ["Within 1.5 eV of the Fermi level the density of states, per eV and atom and averaged over about 0.1 eV, is highest (1.15) at the lower end of that range. Within 1.5 eV of the Fermi level it is lowest (0.12) at −0.05 eV."]}, "run_times": {"this_property": ["Our DFT code, r²SCAN single point with density of states (11 atoms, 270 k-points, 1,683-point k-mesh for the density of states): 66 s on 16 vCPUs (AMD EPYC)."]}}